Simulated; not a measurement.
{"formula": "Pd3Au2Bi", "space_group": "P-3m1", "property": "orbital make-up of the electronic states", "method": {"name": "r²SCAN, with Löwdin's projections of the states", "program": "our DFT code", "known_error": "In our tests on 61 crystals, our DFT code and VASP agreed within 0.05 eV on a centre and 1 point on a share nine times in ten, but another choice of orbitals often changes a share by 10 to 60% of itself, and typically moves a centre by 0.1 eV, or by 0.3 for an early metal's d and 0.7 for a metal's p."}, "notes": ["Our DFT code projects the states on free atoms' orbitals, made orthogonal by Löwdin's method, and our own script averages over energy, so counts and shares are approximate.", "A shell's centre is the mean energy of the middle 80% of its filled states, over all its element's atoms, and its marks are the means around their 10% and 90% points. Its count includes its share of the bonds, so a formally empty shell has one too.", "Energies are from the Fermi level, and states are counted down to −12 eV, or −17 for Bi 6s and Bi 6p. A shell may have gaps between its marks, so its centre is a mean and needn't be a level. Weight in a distant band can pull a mark far out, and the centre too.", "Densities of states are of both spins, and are converged to about 5%, except beside narrow peaks and in dips. Those at the Fermi level are averaged over about 0.1 eV, so beside a steep edge they take in its tail.", "The rest of the states lies in shells that aren't named, such as most elements' outer s, or in no orbital, as between the atoms. Most metals' empty p shells aren't projected on, so their neighbours' counts and shares take in part of that weight.", "These states are calculated without spin–orbit coupling, which would split Au 5d and Bi 6p."], "values": {"filled_shells": {"Pd 4d": {"electrons_per_atom": 9.4, "centre_eV": -2.65, "lower_mark_eV": -5.0, "upper_mark_eV": -1.2}, "Au 5d": {"electrons_per_atom": 9.7, "centre_eV": -4.11, "lower_mark_eV": -5.5, "upper_mark_eV": -1.9}, "Bi 6s": {"electrons_per_atom": 1.8, "centre_eV": -11.17, "lower_mark_eV": -12.3, "upper_mark_eV": -2.5}, "Bi 6p": {"electrons_per_atom": 3.1, "centre_eV": -4.19, "lower_mark_eV": -6.4, "upper_mark_eV": -0.7}}, "states_at_the_fermi_level_per_eV_per_atom": 0.4, "mean_states_per_eV_per_atom_in_ranges_from_the_fermi_level": {"−1.5 to 0 eV": 0.74, "−0.3 to 0 eV": 0.44, "0 to 0.3 eV": 0.39, "0 to 1.5 eV": 0.31}, "shares_at_the_fermi_level_percent": {"Pd 4d": 41, "Bi 6p": 21, "Au 5d": 10, "Bi 6s": 4, "the rest": 25}, "states_at_the_fermi_level_per_eV_per_atom_of_its_element": {"Pd 4d": 0.33, "Au 5d": 0.12, "Bi 6s": 0.091, "Bi 6p": 0.5}}, "structure": {"cell": {"a": 4.638, "c": 5.636}, "sites": [["Pd", "1a", 0, 0, 0], ["Pd", "2d", "1/3", "2/3", 0.3431], ["Au", "2d", "1/3", "2/3", 0.8541], ["Bi", "1b", 0, 0, 0.5]], "relaxed_in": "r²SCAN", "starting_structure": "a calculated one from the Alexandria database"}, "ground_state": {"method": "r²SCAN", "program": "our DFT code", "energy_above_hull_meV_per_atom": 20, "magnetic_order": "none"}, "notes_on_the_results": {"notes": ["Within 1.5 eV of the Fermi level the density of states, per eV and atom and averaged over about 0.1 eV, is highest (1.63) at the lower end of that range. Within 1.5 eV of the Fermi level it is lowest (0.23) at +1.15 eV."]}, "run_times": {"this_property": ["Our DFT code, r²SCAN single point with density of states (6 atoms, 567 k-points, 3,072-point k-mesh for the density of states): 14 s on 16 vCPUs (AMD EPYC)."]}}